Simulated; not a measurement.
{"formula": "TiVMnFe", "space_group": "F-43m", "property": "relaxed structure and formation energy", "method": {"name": "r²SCAN", "program": "dft", "known_error": "On magnetic metals in our tests, it missed measured formation enthalpies by 0.08 eV per atom and volumes by 2% on average. Its competing phases and elements may have used any of our builds. Put on one zero, their energies agreed within 0.13 meV per atom in nine of ten, but about one magnetic run in fifty ended in another state."}, "notes": ["A learned potential took the relaxation's first steps, and DFT finished it. No distortion of lower symmetry was looked for, except any that an order of spins or orbitals brings, so the crystal may be unstable against one.", "The hull is built from a list of measured and predicted phases of these elements, in the same method. Most of those were relaxed by a learned potential and then loosely by DFT, which in a few left the potential's cell as it was.", "In our tests the cohesive energies of 22 transition metals missed by 0.4 eV per atom on average, and a compound carries its elements' errors in proportion.", "The states at the Fermi level are averaged over about 0.1 eV.", "Our list of phases has no other structure of this formula, so none was compared.", "r²SCAN puts the magnetic metals Cr, Fe and Co too low in energy beside many of their compounds, so one that has been made can seem unstable, most of all where that element is among its competing phases. In our tests, the formation energies of CoSb, Co₂P, Zr₂Co, HfCo₂, FeGe, FeSi and Cr₃Si lay about 0.1 to 0.2 eV per atom above measured ones, but those of Pt's alloys with Cr or Fe (CrPt₃, FePt, FePt₃ and Fe₃Pt) lay about as far below.", "r²SCAN can give a metal moments that are too large, or that the real one lacks, and can choose the wrong order."], "structure": {"cell": {"a": 5.973}, "sites": [["Ti", "4a", 0, 0, 0], ["V", "4b", 0.5, 0.5, 0.5], ["Mn", "4c", 0.25, 0.25, 0.25], ["Fe", "4d", 0.75, 0.75, 0.75]], "relaxed_in": "r²SCAN", "before_relaxation": {"source": "a calculated one from the Alexandria database", "space_group": "F-43m", "cell": {"a": 5.821}, "sites": [["Ti", "4a", 0, 0, 0], ["V", "4b", 0.5, 0.5, 0.5], ["Mn", "4c", 0.25, 0.25, 0.25], ["Fe", "4d", 0.75, 0.75, 0.75]]}}, "values": {"formation_energy_eV_per_atom": -0.15, "energy_above_hull_meV_per_atom": 76, "cohesive_energy_eV_per_atom": 4.46, "band_gap_eV": 0.0, "states_at_fermi_level_per_eV_per_atom": 0.59, "unenhanced_sommerfeld_coefficient_mJ_per_K2_per_mol_of_atoms": 1.38, "density_g_per_cm3": 6.53, "volume_Å3_per_atom": 13.32, "magnetic_order": "ferrimagnetic", "kind_of_order_is_decided_in_this_method": true, "net_moment_μB_per_formula_unit": 1.06, "dimensions_of_bonding": 3, "is_polar": false, "nearest_neighbours_Å": {"Ti–Fe": 2.59, "Ti–Mn": 2.59, "V–Mn": 2.59}, "neighbours": {"Ti": "4 Mn at 2.59 Å, 4 Fe at 2.59 Å and 6 V at 2.99 Å", "V": "4 Mn at 2.59 Å, 4 Fe at 2.59 Å and 6 Ti at 2.99 Å", "Mn": "4 V at 2.59 Å, 4 Ti at 2.59 Å and 6 Fe at 2.99 Å", "Fe": "4 Ti at 2.59 Å, 4 V at 2.59 Å and 6 Mn at 2.99 Å"}, "lowest_mixture_of_other_formulas": [{"formula": "TiFe", "space_group": "Pm-3m", "share_of_atoms": 0.5, "formation_energy_eV_per_atom": -0.228, "structure_is_from": "the Materials Project"}, {"formula": "VMn", "space_group": "Pm-3m", "share_of_atoms": 0.5, "formation_energy_eV_per_atom": -0.224, "structure_is_from": "the Materials Project"}], "energy_above_that_mixture_meV_per_atom": 76}, "notes_on_the_results": {"notes": ["The formation energy is relative to ω-Ti (lower in r²SCAN than its usual form), bcc V, antiferromagnetic δ-Mn (lower in r²SCAN than its usual form) and ferromagnetic bcc Fe."]}, "run_times": {"relaxation_and_ground_state": ["The learned potential PET-OMat, first guess at the structure, which DFT may not use (4 atoms): 7 s on 4 vCPUs (AMD EPYC).", "r²SCAN single point, 5 runs (spin-polarised): from 12 s (4 atoms, 9×9×9 k-mesh, light settings) to 2.0 min (8 atoms, 256 k-points, light settings) on 4 vCPUs (Intel Xeon), summing to 3.3 min.", "r²SCAN relaxation, 5 runs (4 atoms): from 18 s (16×16×16 k-mesh, 4 steps) to 27 s (9×9×9 k-mesh, spin-polarised, 6 steps) on 4 vCPUs (Intel Xeon), summing to 1.9 min.", "r²SCAN relaxation, 2 runs (4 atoms, 16×16×16 k-mesh, spin-polarised, 6 steps): 19 to 21 s each on 16 vCPUs (Intel Xeon).", "r²SCAN single point, 19 runs (light settings): from 6 s (4 atoms, 9×9×9 k-mesh, spin-polarised) to 2.0 min (16 atoms, 216 k-points, spin-polarised) on 4 vCPUs (Intel Xeon), summing to 9.3 min.", "r²SCAN single point with band energies (4 atoms, 16×16×16 k-mesh, bands at 145 k-points, spin-polarised): 32 s on 4 vCPUs (Intel Xeon).", "Together these used 71 vCPU-minutes."]}}